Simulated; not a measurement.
{"step": "SiH2I2* → SiH2I* + I*", "face": "CoSi₂(110)", "about": "Part of a network of reactions for the thermal atomic layer deposition of CoSi2 on itself. The slab was cut from the crystal at rev-vdW-DF2's lattice (a = 5.349 Å), and is 7.6 Å thick, with its lowest 60% of atoms held and Co and Si outermost. In rev-vdW-DF2 its surface energy is 16% above that of the lowest face that was tried, (111), at chemical potentials midway between those of the film's equilibria with its two neighbouring solids. In rev-vdW-DF2's tests of this slab with Cl, CO and an adatom, a finer k-mesh than the energies' moved an energy of adsorption by up to 0.03 eV (1.8%), a wider cell (where the site was the same) by 0.02 eV (1.3%), and more held layers by 0.03 eV (1.8%), where the percentages are of those energies' mean size.", "method": "Plane-wave PAW DFT in our DFT code. rev-vdW-DF2 made the structures and vibrations, from starts that learned potentials proposed, and r²SCAN+rVV10, optB88-vdW and RPBE are single points on those structures. optB88-vdW is close kin to rev-vdW-DF2, so their agreement shows little, and RPBE has no dispersion, so it binds large fragments too weakly. A star marks what is adsorbed. Each fragment is alone in its cell on a clean face, where a film that grows is crowded and rough. Energies are electronic, with no zero-point energy unless they say so. The slab is Co30Si60, with its lowest 54 atoms held, in a cell of 1.21 nm² by 25 Å, with a dipole correction. Its k-mesh is 2×2 shifted for structures and 3×3 shifted for energies, which are extrapolated from a Gaussian smearing of 0.2 eV. Each energy had a search for lower electronic states. rev-vdW-DF2's also tested for a magnet, and the other methods have spin only where it found one. Wavenumbers are with the slab held still, so by the reduced mass the stretch of a bond to one of its atoms is too low, by up to about half where that atom is much the lighter. Reactants and products are each at their lowest found, and apart, from runs that aren't among those timed here. For a metal complex that any cycle doses, a whole silane, H2, O2, O3 and N2O, that is only among the forms in which it lands from the gas. Free molecules and solids were relaxed in rev-vdW-DF2 too, in cells and meshes of their own, and each method has one cutoff for them and the slab. Atoms count as bonded within 1.22 times the sum of their covalent radii plus 0.1 Å, and hollows of different stacking aren't told apart.", "search": "The learned potential PET-MAD began 18 scans and 40 guesses with the bonds half made, and refined the lowest, which it also tried at 24 other places. Another learned potential climbed from 32 copies of the lowest tops. DFT tried 3 of the lowest paths, and a lower one may exist. Moves between sites and conformers are taken to be faster than the step. One calculator jumped between all these structures, which is the likely cause of any warning on its trajectory's energy.", "known_errors": ["Against 15 barriers of small molecules on Ru, Rh, Ir and NiAl, derived from measurements (three are those of functionals that match molecular beams, one of them RPBE), the mean absolute error was 0.41 eV (46% of the mean size) in rev-vdW-DF2, 0.50 (55%) in r²SCAN+rVV10, 0.35 (39%) in optB88-vdW and 0.16 (18%) in RPBE. On average rev-vdW-DF2 put the 7 from the gas 0.56 eV (77%) too low, the 5 splittings on the surface 0.29 eV (31%) too low and the 3 recombinations 0.28 eV (22%) too high. In rev-vdW-DF2, 29 differences between them of over 0.2 eV (0.87 on average) were 58% off, and 86% had the right sign. So rev-vdW-DF2 missed our pass mark (0.2 eV and 25%, with differences under 50% off and 85% right in sign). RPBE met it. Trends between faces are barely tested. No measured case had a halogen, a precursor or a large ligand, or was on Mo or a silicide.", "A random 162 steps were searched again on PET-MAD alone, about three times as hard and from another seed. In rev-vdW-DF2 its top was over 0.1 eV lower (about 14% of a typical barrier) in 24, and that much higher in 11. Only 10 of the lower ones were converged saddles that lead to the products, and those were at most 0.5 eV lower.", "As a test of the program alone, VASP made r²SCAN+rVV10 single points on the same structures for 1099 steps of smaller fragments without spin. Its barriers differed from our DFT code's by a mean 0.004 eV (0.6% of their mean size), and by at most 0.03."], "outcome": "The top is a saddle that was converged on DFT's forces, with a negative curvature along its mode. DFT relaxations from its two sides gave the structures before and after it. Those could stop at 0.05 eV/Å, so either may be a shelf and no true minimum.", "top_above_the_reactants_eV": {"rev-vdW-DF2": 0.26, "r²SCAN+rVV10": 0.33, "optB88-vdW": 0.29, "RPBE": 0.34, "range": "0.08 eV, 26% of their mean size (0.07 eV without RPBE)"}, "top_above_the_free_molecule_eV": {"rev-vdW-DF2": -0.72, "r²SCAN+rVV10": -0.73, "optB88-vdW": -0.73, "RPBE": 0.37, "range": "1.10 eV, 173% of their mean size (0.01 eV without RPBE)", "signs": "differ, but only by RPBE's"}, "reaction_energy_eV": {"rev-vdW-DF2": -1.14, "r²SCAN+rVV10": -1.37, "optB88-vdW": -1.03, "RPBE": -0.98, "range": "0.39 eV, 35% of their mean size (0.34 eV without RPBE)", "signs": "agree"}, "rates": {"about": "By transition-state theory, at kT/h over the highest in free energy of the top and the two sides, with no tunnelling, diffusion or count of equivalent paths. Where two fragments meet, a constant is per site, and is to be multiplied by both coverages. The adsorbate's atoms vibrate harmonically on a rigid slab, with imaginary modes and those under 50 cm⁻¹ raised to that, which understates the entropy of what is loosely bound.", "°C": [200, 300, 400], "forward": {"rev-vdW-DF2_zero_point_change_to_the_top_eV": -0.03, "rev-vdW-DF2_prefactor_over_the_top_at_300_°C_per_s": "3.4e+12", "log10_rate_constant_per_s": {"rev-vdW-DF2": [10.0, 10.5, 10.8], "r²SCAN+rVV10": [9.3, 9.9, 10.3], "optB88-vdW": [9.6, 10.2, 10.5], "RPBE": [9.1, 9.7, 10.2], "range": [0.9, 0.8, 0.6], "range_without_RPBE": [0.7, 0.6, 0.5]}}, "backward": {"rev-vdW-DF2_zero_point_change_to_the_top_eV": -0.01, "rev-vdW-DF2_prefactor_over_the_top_at_300_°C_per_s": "2.5e+12", "log10_rate_constant_per_s": {"rev-vdW-DF2": [-2.4, 0.2, 2.0], "r²SCAN+rVV10": [-5.5, -2.4, -0.2], "optB88-vdW": [-1.6, 0.9, 2.6], "RPBE": [-1.6, 0.9, 2.6], "range": [3.9, 3.3, 2.8], "range_without_RPBE": [3.9, 3.3, 2.8]}}, "from_the_gas": {"about": "Of an ideal gas that is trapped at every collision, and then either leaves or takes this step, on 15 sites a nm².", "collisions_per_site_and_s_at_10_Pa": [4800.0, 4400.0, 4000.0], "log10_chance_per_collision": {"rev-vdW-DF2": [0.0, 0.0, -0.1], "r²SCAN+rVV10": [0.0, 0.0, 0.0], "optB88-vdW": [0.0, 0.0, 0.0], "RPBE": [-8.8, -8.0, -7.3], "range": [8.8, 8.0, 7.3], "range_without_RPBE": [0.0, 0.0, 0.1]}}}, "in_rev-vdW-DF2": {"apart": {"SiH2I2*": "I to 1 Co (×2)", "I*": "I to 1 Co and 1 Si", "SiH2I*": "Si to 1 Co; I to 1 Co"}, "along_the_path": {"before": {"eV_against_the_top_on_the_structures_mesh": -0.11, "parting_Si2–I5_Å": 2.52, "bonded": "I to 1 Co (×2)"}, "top": {"eV_against_the_top_on_the_structures_mesh": 0.0, "parting_Si2–I5_Å": 2.64, "bonded": "I to 1 Co (×2)"}, "after": {"eV_against_the_top_on_the_structures_mesh": -1.08, "parting_Si2–I5_Å": 4.21, "bonded": "I to 1 Co; Si to 2 Si; I to 1 Co and 1 Si"}}, "at_the_top": {"bonds_to_the_slab_Å": {"I1–Co(s)": [2.61], "I5–Co(s)": [2.62]}, "own_bonds_Å": {"I1–Si2": 2.64, "Si2–H3": 1.5, "Si2–H4": 1.5, "Si2–I5": 2.64}, "bader_charge_e": -0.06, "bader_charges_e": {"I1": -0.28, "Si2": 1.75, "H3": -0.65, "H4": -0.61, "I5": -0.28}, "work_function_eV": {"clean": 5.09, "with_it": 4.84}, "d_band_centre_of_the_bonded_atoms_when_clean_eV": -1.17, "largest_move_of_a_slab_atom_Å": 0.13, "wavenumbers_cm-1": "36i 35 48 52 68 89 104 188 210 444 465 755 952 2063 2087", "structure_Å": "I1 0.00 0.00 2.66; Si2 -1.67 -2.04 2.88; H3 -1.72 -1.77 4.35; H4 -1.17 -3.45 2.82; I5 -4.23 -1.43 2.71; Co(s) 0.46 0.36 0.12; Co(s) -4.57 -1.36 0.12"}}, "notes": ["SiH2I2* is taken as it lands from the gas, with no full bond from its Si to the slab. A form with one may be much lower, and may be the one in which it lands on another face."], "doubts": ["Some of these results are doubtful; see the notes after them."], "notes_on_the_results": {"doubts": ["On PET-MAD the molecule broke as it landed in 71 of 112 tries, so it probably also has a faster way to split than this one."]}, "run_times": ["a search for a fragment's poses with the learned potential PET-MAD (95 atoms): 1,043 s on 16 vCPUs (AMD EPYC).", "a search for a step's saddles with the learned potential PET-MAD (95 atoms): 3,220 s on 16 vCPUs (AMD EPYC).", "rev-vdW-DF2 search for a saddle and its ends in our DFT code, with the learned potential PET-MAD choosing the steps, 2 runs (95 atoms): 199 to 1,124 s each on 16 vCPUs (AMD EPYC).", "rev-vdW-DF2 relaxation of a slab in our DFT code (90 atoms): 25 s on 16 vCPUs (AMD EPYC).", "rev-vdW-DF2 single point on a slab in our DFT code, with a search for lower electronic states, 3 runs (90 to 95 atoms): 59 to 470 s each on 16 vCPUs (AMD EPYC, Intel Xeon).", "r²SCAN+rVV10 single point on a slab in our DFT code, with a search for lower electronic states, 2 runs (90 to 95 atoms): 132 to 240 s each on 16 vCPUs (AMD EPYC, Intel Xeon).", "optB88-vdW single point on a slab in our DFT code, with a search for lower electronic states, 2 runs (90 to 95 atoms): 40 to 154 s each on 16 vCPUs (AMD EPYC, Intel Xeon).", "RPBE single point on a slab in our DFT code, with a search for lower electronic states, 2 runs (90 to 95 atoms): 38 to 73 s each on 16 vCPUs (AMD EPYC, Intel Xeon).", "searches for saddles and their ends with a learned potential, and not DFT (95 atoms): 24 s on one shared H100.", "rev-vdW-DF2 force constants of an adsorbate by finite differences in our DFT code (95 atoms): 487 s on 16 vCPUs (AMD EPYC)."]}